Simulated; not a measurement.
{"formula": "MnHClF2", "space_group": "P2_1/m", "property": "effective masses", "method": {"name": "r²SCAN+U+rVV10 without spin–orbit coupling or phonons, as the bare bands' conductivity masses, averaged over each edge's carriers at 300 K", "program": "The DFT code and BoltzTraP2 26.3.1"}, "notes": ["A carrier's mass is the harmonic mean over directions.", "The distance to the next band is the least at one k-point, among the states within 0.1 eV of the edge.", "The masses are averaged over magnetic domains.", "The moments are held in their order, which a real crystal may have lost at 300 K. Another order, even of nearly the same energy, can halve or double a heavy mass.", "These masses can depend strongly on the U, and with the same U two codes differed by a quarter in one of our tests. Real carriers in such a crystal may hop as small polarons, which are left out.", "The remaining notes are on the crystal's structure and ground state.", "In our tests on five chlorides and bromides, the gap in r²SCAN with a U was up to 1.5 eV too narrow. We have tested no fluoride, whose gap may be several eV too narrow.", "r²SCAN+U+rVV10 can choose the wrong magnetic order, or give one to a crystal that really has none."], "caution": "Some of these results are doubtful; see the notes after them.", "values": {"electron_mass_mₑ": 0.51, "electron_masses_by_direction_mₑ": {"at 13° from the normal to the ab plane": 0.45, "at 13° from a": 0.54, "along b": 0.55}, "electron_mass_within_layers_mₑ": 0.5, "electron_density_of_states_mass_mₑ": 0.49, "effective_density_of_conduction_states_at_300_K_per_cm3": 8.7e+18, "distance_to_the_next_conduction_band_of_its_spin_eV": 0.26, "hole_mass_mₑ": 6.3, "hole_masses_by_direction_mₑ": {"along b": 2.9, "at 8° from c": 9.4, "at 8° from the normal to the bc plane": 34}, "hole_mass_within_layers_mₑ": 4.8, "hole_density_of_states_mass_mₑ": 9.6, "effective_density_of_valence_states_at_300_K_per_cm3": 7.5e+20, "distance_to_the_next_valence_band_of_its_spin_eV": 0.0}, "structure": {"cell": {"a": 5.81, "b": 3.641, "c": 7.962, "beta": 127.75}, "sites": [["Mn", "2e", 0.2985, 0.25, 0.229], ["H", "2e", 0.6834, 0.25, 0.0789], ["Cl", "2e", 0.8053, 0.25, 0.6024], ["F", "2e", 0.6068, 0.25, 0.1608], ["F", "2e", 0.815, 0.25, -0.0215]], "relaxed_in": "r²SCAN+U+rVV10 (U = 1.7 eV on Mn)", "starting_structure": "a calculated one from the Alexandria database"}, "ground_state": {"method": "r²SCAN+U+rVV10", "program": "dft", "energy_above_hull_meV_per_atom": 49, "magnetic_order": "antiferromagnetic"}, "notes_on_the_results": {"notes": ["The magnetic cell is twice as large as the crystal's primitive cell. That folds the bands, so the next band can be the same one, brought from another wavevector.", "The remaining notes are on the crystal's structure and ground state.", "The crystal's relaxation moved far from the starting structure."], "on_the_method": {"known_error": "We have no test on magnets or on bands as narrow as its holes', whose masses depend strongly on the functional and the U, and whose real carriers often hop as small polarons."}}, "run_times": {"this_property": ["r²SCAN+U+rVV10 single point with band energies, 5 runs (20 atoms, 150 k-points, spin-polarised): from 33 s (bands at 270 k-points) to 77 s (bands at 320 k-points) on 16 vCPUs (Intel Xeon), summing to 4.5 min.", "BoltzTraP2, band interpolation and Boltzmann transport (20 atoms, 14 bands, 641 irreducible k-points): 15 s on 4 vCPUs (AMD EPYC).", "Together these used 73 vCPU-minutes."]}}